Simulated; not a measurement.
{"formula": "Fr3SbH2", "space_group": "P-1", "property": "Mössbauer parameters", "of": {"nucleus": "121Sb"}, "method": {"name": "r²SCAN+rVV10", "program": "dft", "known_error": "In our tests its isomer shifts missed 16 measured ones by 0.5 mm/s on average, and its quadrupole couplings missed 83 measured ones of various elements, three of them Sb's, by 10% in the median."}, "notes": ["The parameters are for atoms at rest. Velocities are for the γ ray of 37.13 keV. The coupling is eQVzz, for the ground level's tabulated quadrupole moment Q of −543 mb (Stone, IAEA, INDC(NDS)-0833, 2021).", "The isomer shift is against InSb, from the density at the nucleus by a straight line that is fitted to the measured shifts of 16 sites. In our tests that line put InSb itself at +0.47 mm/s, and not at zero. How well it ranks similar crystals hasn't been tested.", "Spin–orbit coupling is left out, which can move the gradients at and beside Sb. In our tests it moved some heavy elements' by next to nothing, and Bi's in Bi₂Se₃ by over half.", "The remaining notes are on the crystal's structure and ground state.", "Nearly all the compounds of Fr from which the hull is built are copies of like elements' compounds, so a missing competing phase is likelier than usual.", "The gap in r²SCAN+rVV10 is typically 20 to 30% too narrow, by our tests."], "structure": {"cell": {"a": 5.199, "b": 6.185, "c": 14.52, "alpha": 93.75, "beta": 90.36, "gamma": 90.01}, "sites": [["Fr", "2i", 0.2513, 0.2644, 0.0923], ["Fr", "2i", 0.2519, 0.69, 0.6532], ["Fr", "2i", 0.2498, 0.7994, 0.387], ["Sb", "2i", 0.244, 0.2205, 0.8203], ["H", "2i", 0.2498, 0.2847, 0.4661], ["H", "2i", 0.4211, 0.7766, 0.1746]], "relaxed_in": "r²SCAN+rVV10", "starting_structure": "a guess, made by putting other elements into another crystal's structure, with its cell estimated from like compounds, by learned potentials and a fit to DFT's volumes"}, "values": {"sites": {"Sb": {"isomer_shift_mm_per_s": 0.51, "quadrupole_coupling_mm_per_s": -18.39, "Vzz_1e21_V_per_m2": 41.9, "asymmetry": 0.07, "Vzz_axis": "along a (towards a neighbouring H)"}}}, "ground_state": {"method": "r²SCAN+rVV10", "program": "dft", "energy_above_hull_meV_per_atom": 7, "magnetic_order": "none"}, "notes_on_the_results": {"notes": ["By Löwdin's projections, Sb's valence shell holds 1.75 s and 4.31 p electrons, of which the p orbital along the axis of Vzz holds 0.94 electrons, and the two across it 1.69 each on average. These counts move charge from anions to cations, so they compare only between sites with like neighbours, and to about 0.03 electron. In our tests such counts followed large changes of a gradient, but not always those of about 10%. In a few test crystals an s electron was worth about −19 mm/s of shift, and a p electron +1."]}, "run_times": {"this_property": ["r²SCAN+rVV10 single point with electric field gradients (12 atoms, 96 k-points): 23 s on 16 vCPUs (Intel Xeon).", "r²SCAN+rVV10 single point (12 atoms, 96 k-points): 31 s on 16 vCPUs (Intel Xeon).", "Together these used 14 vCPU-minutes."]}}